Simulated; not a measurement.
{"formula": "Ni4GaGe", "space_group": "Pmc2_1", "property": "Bader charges", "method": {"name": "r²SCAN, with Bader's analysis of the density", "program": "our DFT code", "known_error": "In our tests on over 100 crystals, our DFT code's and VASP's mean charges of an element differed by 0.01 e in the median, and by about 0.3 e at most, in perchlorates, where our DFT code's match a calculation with all the electrons."}, "notes": ["Sites are numbered by element in the order of the structure's list, and are given only where an element's atoms differ by 0.05 e or more.", "A Bader charge is not an oxidation state: in a salt it's usually smaller, and in an alloy it also counts how the atoms share the space.", "Our own script averages the atoms' charges, and gives any maximum of the density on a bond between two like atoms of a non-metal or metalloid to those atoms.", "Electrons between the atoms, as in an electride, count as an atom's unless the density has a maximum there."], "values": {"mean_charges_e": {"Ni": -0.13, "Ga": 0.38, "Ge": 0.15}, "charges_of_unlike_sites_e": {"Ni1": -0.06, "Ni2": -0.17, "Ni3": -0.16, "Ni4": -0.14}, "mean_basin_volumes_Å3": {"Ni": 11.2, "Ga": 11.3, "Ge": 12.6}}, "structure": {"cell": {"a": 3.773, "b": 7.267, "c": 5.007}, "sites": [["Ni", "2a", 0, 0.0342, 0], ["Ni", "2a", 0, 0.3108, 0.3845], ["Ni", "2b", 0.5, 0.1814, 0.7155], ["Ni", "2b", 0.5, 0.4713, 0.1135], ["Ga", "2a", 0, 0.3609, 0.8559], ["Ge", "2b", 0.5, 0.1454, 0.245]], "relaxed_in": "r²SCAN", "starting_structure": "a calculated one, made by putting other elements into a structure from the Materials Project or the Crystallography Open Database and relaxing it with the learned potential PET-OMat"}, "ground_state": {"method": "r²SCAN", "program": "our DFT code", "energy_above_hull_meV_per_atom": 0, "magnetic_order": "none"}, "run_times": {"this_property": ["Our DFT code, r²SCAN single point with Bader charges (12 atoms, 630 k-points): 1.9 min on 4 vCPUs (AMD EPYC)."]}}